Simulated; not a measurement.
{"formula": "SrSe", "space_group": "Fm-3m", "property": "the optical frequencies, with the atoms that move in each", "method": {"name": "lattice dynamics at Γ, starting from the crystal as relaxed in rVV10", "program": "VASP 6.6.1", "run_in": "rVV10", "as_run": ["VASP calculated the vibrations at Γ from displacements in rVV10, for the relaxed crystal."], "in_general": "The harmonic frequencies at the zone centre of the primitive cell are calculated in the ground state's own method and magnetic order, for a metal or an insulator. They leave out the longitudinal shift, anharmonicity and the rest of the zone, so they can't show that a crystal is stable. Against 15 or more crystals' measurements, r²SCAN's and HSE06's highest frequency was typically 2 or 3% off, more if soft. Our DFT code gives the force constants, or VASP the forces on displaced atoms, from which our own scripts take them. The scripts impose the crystal's symmetry and the acoustic sum rule, and find the modes."}, "notes": ["VASP calculated the vibrations at Γ from displacements in rVV10, for the relaxed crystal."], "values": {"lowest_optical_vibration_at_Γ_in_cm⁻¹": 133, "highest_vibration_at_Γ_without_the_longitudinal_shift_in_cm⁻¹": 133}, "structure": {"cell": {"a": 6.303}, "sites": [["Sr", "4a", 0, 0, 0], ["Se", "4b", 0.5, 0.5, 0.5]], "relaxed_in": "rVV10", "starting_structure": "a measured one from the Crystallography Open Database"}, "notes_on_the_results": {"notes": ["Optical vibrations at Γ in cm⁻¹: 133 (×3). Its kinetic energy is 53% Se and 47% Sr. In a polar crystal these are the transverse frequencies.", "Each element's frequency in cm⁻¹, if one of its atoms moved in every primitive cell, all in step, with the other atoms held, as a root mean square over sites and directions: Sr 92 and Se 97. The root mean square of all the frequencies at Γ, with the three acoustic ones as zero, is 94 cm⁻¹."]}, "run_times": {"this_calculation": ["VASP, rVV10 forces in one displaced cell for Γ phonons, 2 runs (2 atoms, 6×6×6 k-mesh): 21 to 25 s each on 16 vCPUs."]}}